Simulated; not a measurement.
{"material": "amorphous SiO₂/largely crystalline HfO₂ with an oxide layer of Th, at 3.6×10¹⁴ cations/cm²", "family": "thinner and thicker dipole layers between amorphous silica and largely crystalline hafnia", "design": {"dopant": "Th", "codopant": null, "share": 50, "cations": 4}, "added_cations_1e14_per_cm2": {"Th": 3.63}, "method": "Learned potentials made this structure. NEP89 quenched the two films, and PET-MAD relaxed them, and then, with every mass set to 25 u, melted the middle of the stack at 5000 K, held it at 3200 K for 4.5 ps, cooled it to 1400 K in 9 ps and then to 100 K, and relaxed it. r²SCAN at 500 eV (PAW, Γ point, dipole correction) then relaxed it for up to 12 steps, towards 0.12 eV/Å. Atoms tagged 0 stayed where the potentials put them, and those tagged 2 moved as one body. The undoped stacks' and crystalline oxides' values were calculated beforehand in the DFT code, with the same PAW files. A threshold shift is the vacuum step of a blank, which is the same stack with a layer of HfO₂, less this stack's. The blank's layer has as many cations as this one. What HSE06 adds to the blank is taken from a blank with eight. No cell was tested for whether bonds still join the silica to the hafnia.", "check_against_measurements": "At this dose the method failed its check. With La, Al and Y, mean shifts from the blank were 0.165 V off, where predicting no shift gives 0.166, though the three came out in the measured order. From the stack with no layer, which wasn't the check's zero, they were 0.05 V off. The measured values were interpolated or scaled from other doses, and the other elements and quantities are unchecked at this one. No measured shift was compared for Th.", "limits": "There is no silicon channel, gate metal or fixed charge, and the layer was put at the interface by hand. The potentials have no explicit long-range electrostatics. PET-MAD's energies favour large dipoles more than r²SCAN's do, so it probably exaggerates differences between layers. The slab's free faces can set its gap. The melt's height is fixed by an assumed volume for each oxide, which the added thickness mostly repeats.", "note": "This is one small glass. Its step scatters from glass to glass by 0.6 to 1.2 V, depending on the layer, so only the mean of many is a prediction. A state's shares are as the DFT code divides it among the atoms, and another division would give other shares.", "zero_of_the_shifts": "The blank only adds HfO₂ to HfO₂, which should shift nothing, yet its vacuum step lies 0.21 ± 0.05 V from that of the stack with no layer, for an unknown cause. So the zero of these shifts is unsure by about that much, and those from the blank were mostly more negative than the measured ones.", "threshold_shift_of_all_cells_V": {"mean": -0.391, "standard_error": 0.071, "cells": 128, "mean_from_the_stack_with_no_layer": -0.178}, "r2SCAN": {"vacuum_step_hafnia_less_silica_eV": -0.541, "slab_gap_eV": 4.079, "highest_filled_state_shares": {"O": 0.95, "Si": 0.0, "Hf": 0.05, "Th": 0.01}, "lowest_empty_state_shares": {"O": 0.52, "Si": 0.02, "Hf": 0.1, "Th": 0.36}, "threshold_shift_V": -0.144, "largest_force_left_eV_per_angstrom": 0.067, "dopants": {"Th": {"effective_coordination_number": 5.28, "oxygen_bond_angstrom": 2.309, "share_of_its_oxygens_on_Si": 0.28, "share_of_its_oxygens_on_Hf": 0.72}}, "Si_O_Si_bridges": 44, "oxygens_on_one_Si": 8, "O_O_bonds": 0}, "structure_from_the_learned_potentials": {"cell_angstrom": [10.5, 10.5, 28.0], "elements": "O O O Si O Si Si Si O O O O O O Si O Si Si O O O O O O Si O Si O O Si Si Si O Si O O O Si Si O O O O O O O O Si O O O Si O Si O O O O O O Si O Si O Si O Si O Si O Si O O O O O O O Hf O O O O O O Hf Hf Hf O Hf O Hf O O Hf O O O O O O O O O O Hf O O Hf O O O O Hf O Hf Hf O O O O Hf O Hf O O Hf O O O Hf Hf O O Hf Hf Hf Hf O Hf Hf O O Hf Th O Th O O O O Th O O O Th", "tags": "101000111111111001111000110001010101111100111011101011100000001001110000112112112122122211111222121211211222112211112222212112211111212222212221111111111111", "positions_angstrom": [[6.665, 7.383, 11.207], [4.009, 0.845, 5.669], [1.546, 0.937, 12.152], [4.506, 9.771, 5.784], [3.148, 3.468, 6.137], [2.521, 4.906, 6.733], [3.404, 4.936, 9.71], [8.93, 1.868, 9.692], [3.202, 9.907, 17.044], [9.793, 5.232, 10.478], [8.33, 2.443, 16.812], [9.055, 8.1, 12.335], [1.978, 5.368, 10.359], [5.924, 1.795, 14.292], [4.422, 1.988, 13.713], [4.399, 2.02, 8.029], [7.486, 9.611, 5.976], [4.255, 1.956, 9.652], [3.163, 9.197, 11.854], [3.22, 0.803, 10.132], [8.052, 0.655, 10.206], [7.993, 0.663, 5.834], [10.472, 0.589, 6.219], [8.596, 8.468, 5.561], [6.549, 0.333, 10.622], [7.217, 5.483, 9.568], [9.773, 7.464, 6.117], [3.448, 8.718, 5.073], [9.188, 4.302, 8.247], [2.972, 0.282, 11.666], [3.411, 1.947, 6.732], [8.556, 4.614, 9.667], [0.634, 7.739, 5.228], [0.36, 2.007, 11.831], [2.069, 1.305, 7.39], [1.054, 8.16, 13.425], [0.414, 6.122, 12.413], [7.871, 8.5, 11.289], [0.691, 4.993, 11.277], [8.173, 3.18, 10.276], [2.666, 6.396, 6.025], [0.243, 10.16, 8.614], [8.617, 8.616, 9.809], [3.683, 3.398, 10.086], [0.915, 3.548, 11.946], [9.349, 5.873, 6.044], [5.745, 9.814, 9.682], [0.17, 7.747, 12.129], [0.469, 8.155, 10.514], [8.902, 1.745, 8.113], [5.679, 1.693, 10.443], [9.834, 4.478, 6.758], [4.627, 5.799, 10.381], [4.125, 4.889, 13.882], [10.429, 1.835, 10.27], [1.863, 9.152, 6.913], [10.144, 7.732, 7.694], [6.03, 9.548, 5.203], [9.42, 3.087, 5.953], [0.948, 4.583, 6.907], [9.185, 1.55, 6.512], [3.348, 5.159, 8.09], [6.038, 6.497, 9.981], [7.209, 9.273, 7.538], [2.166, 7.961, 5.799], [4.283, 3.494, 13.083], [10.142, 8.662, 9.132], [2.772, 5.771, 13.498], [1.078, 0.036, 7.275], [4.611, 9.432, 7.382], [5.838, 8.989, 8.336], [5.655, 7.423, 8.725], [9.708, 6.62, 15.165], [5.228, 6.222, 17.378], [1.672, 4.45, 22.874], [2.959, 7.588, 15.401], [0.811, 4.293, 15.109], [4.111, 0.941, 22.924], [9.786, 0.828, 17.528], [8.408, 9.573, 17.335], [1.707, 2.704, 20.918], [10.368, 1.309, 15.438], [1.671, 0.95, 22.871], [6.924, 7.945, 22.875], [3.024, 0.96, 19.103], [5.548, 4.444, 21.401], [0.3, 4.447, 21.399], [8.217, 6.193, 22.499], [2.984, 4.561, 18.72], [7.16, 2.679, 18.662], [5.25, 5.98, 13.491], [1.797, 6.326, 18.824], [8.167, 4.432, 18.706], [4.114, 4.443, 22.925], [5.548, 0.942, 21.402], [9.361, 0.946, 22.927], [3.138, 1.754, 14.678], [1.709, 9.695, 20.917], [8.287, 1.011, 18.989], [9.364, 4.445, 22.925], [0.505, 0.993, 19.256], [0.558, 9.854, 17.268], [9.68, 2.698, 21.109], [1.108, 6.153, 16.945], [6.986, 9.801, 11.86], [8.215, 9.693, 22.5], [9.685, 9.698, 21.111], [4.432, 2.693, 21.112], [7.03, 9.83, 18.785], [0.48, 4.565, 19.203], [6.958, 6.196, 20.916], [9.683, 6.196, 21.106], [8.225, 9.978, 14.566], [4.433, 4.295, 17.37], [6.188, 7.982, 19.256], [1.488, 2.481, 15.54], [8.214, 2.695, 22.502], [4.433, 9.692, 21.109], [6.96, 9.69, 20.918], [6.923, 4.447, 22.872], [1.673, 7.944, 22.868], [4.367, 0.947, 17.645], [1.709, 6.192, 20.913], [4.336, 8.179, 16.817], [0.636, 7.937, 19.313], [4.434, 6.193, 21.109], [0.297, 0.949, 21.402], [5.748, 0.964, 19.244], [0.461, 2.725, 17.38], [5.701, 4.361, 19.207], [1.838, 9.629, 18.687], [1.826, 2.736, 18.86], [9.365, 7.943, 22.921], [5.586, 8.217, 15.134], [0.3, 7.944, 21.397], [5.552, 7.942, 21.402], [2.964, 6.192, 22.497], [2.963, 2.694, 22.5], [4.113, 7.942, 22.925], [6.783, 6.094, 18.758], [2.965, 9.692, 22.499], [6.957, 2.693, 20.919], [6.92, 0.944, 22.872], [1.213, 6.428, 14.79], [8.023, 8.123, 15.572], [3.997, 4.555, 15.466], [4.078, 7.86, 13.399], [4.214, 0.873, 12.546], [8.098, 6.606, 17.345], [5.667, 9.805, 17.296], [3.118, 7.82, 18.5], [9.733, 4.815, 17.091], [2.996, 2.557, 17.124], [5.619, 2.637, 17.272], [9.576, 1.868, 12.784], [8.177, 1.581, 14.497]]}, "structure_after_r2SCAN": {"cell_angstrom": [10.5, 10.5, 28.0], "elements": "O O O Si O Si Si Si O O O O O O Si O Si Si O O O O O O Si O Si O O Si Si Si O Si O O O Si Si O O O O O O O O Si O O O Si O Si O O O O O O Si O Si O Si O Si O Si O Si O O O O O O O Hf O O O O O O Hf Hf Hf O Hf O Hf O O Hf O O O O O O O O O O Hf O O Hf O O O O Hf O Hf Hf O O O O Hf O Hf O O Hf O O O Hf Hf O O Hf Hf Hf Hf O Hf Hf O O Hf Th O Th O O O O Th O O O Th", "tags": "101000111111111001111000110001010101111100111011101011100000001001110000112112112122122211111222121211211222112211112222212112211111212222212221111111111111", "positions_angstrom": [[6.664, 7.45, 11.174], [4.009, 0.845, 5.669], [1.559, 1.171, 12.209], [4.506, 9.771, 5.784], [3.148, 3.468, 6.137], [2.521, 4.906, 6.733], [3.422, 4.986, 9.707], [8.985, 1.928, 9.696], [3.476, 10.673, 16.95], [9.812, 5.326, 10.495], [8.588, 3.368, 16.717], [9.033, 8.209, 12.298], [2.008, 5.518, 10.281], [6.097, 2.392, 14.101], [4.547, 2.507, 13.672], [4.399, 2.02, 8.029], [7.486, 9.611, 5.976], [4.267, 2.013, 9.652], [3.324, 9.527, 12.062], [3.234, 0.894, 10.184], [8.135, 0.706, 10.283], [7.993, 0.663, 5.834], [10.472, 0.589, 6.219], [8.596, 8.468, 5.561], [6.593, 0.409, 10.585], [7.265, 5.54, 9.566], [9.773, 7.464, 6.117], [3.448, 8.718, 5.073], [9.188, 4.302, 8.247], [3.019, 0.569, 11.78], [3.411, 1.947, 6.732], [8.599, 4.666, 9.676], [0.634, 7.739, 5.228], [0.418, 2.244, 11.786], [2.069, 1.305, 7.39], [0.948, 8.565, 13.342], [0.549, 6.359, 12.358], [7.867, 8.566, 11.235], [0.753, 5.195, 11.251], [8.193, 3.231, 10.261], [2.666, 6.396, 6.025], [0.243, 10.16, 8.614], [8.592, 8.654, 9.758], [3.686, 3.451, 10.084], [1.038, 3.756, 11.907], [9.349, 5.873, 6.044], [5.798, 9.878, 9.641], [0.176, 7.943, 12.092], [0.462, 8.258, 10.472], [8.902, 1.745, 8.113], [5.728, 1.758, 10.386], [9.834, 4.478, 6.758], [4.67, 5.802, 10.378], [4.309, 5.436, 13.798], [10.509, 1.979, 10.219], [1.863, 9.152, 6.913], [10.144, 7.732, 7.694], [6.03, 9.548, 5.203], [9.42, 3.087, 5.953], [0.948, 4.583, 6.907], [9.185, 1.55, 6.512], [3.348, 5.159, 8.09], [6.06, 6.509, 9.98], [7.209, 9.273, 7.538], [2.166, 7.961, 5.799], [4.232, 4.0, 13.054], [10.127, 8.69, 9.105], [3.118, 6.494, 13.354], [1.078, 0.036, 7.275], [4.611, 9.432, 7.382], [5.838, 8.989, 8.336], [5.655, 7.423, 8.725], [9.988, 7.131, 15.163], [5.459, 7.023, 17.269], [1.914, 5.328, 22.745], [3.404, 8.346, 15.224], [1.208, 5.008, 14.942], [4.353, 1.819, 22.795], [10.038, 1.688, 17.452], [8.678, 10.506, 17.175], [1.95, 3.581, 20.788], [10.572, 2.141, 15.316], [1.913, 1.828, 22.741], [7.166, 8.822, 22.746], [3.262, 1.786, 18.954], [5.791, 5.322, 21.272], [0.543, 5.324, 21.269], [8.459, 7.071, 22.369], [3.241, 5.401, 18.667], [7.383, 3.551, 18.543], [5.626, 6.299, 13.452], [2.06, 7.164, 18.706], [8.389, 5.305, 18.6], [4.356, 5.321, 22.796], [5.791, 1.82, 21.272], [9.604, 1.824, 22.797], [3.451, 2.251, 14.841], [1.952, 10.572, 20.787], [8.518, 1.887, 18.879], [9.607, 5.323, 22.795], [0.736, 1.871, 19.151], [0.843, 10.75, 17.15], [9.922, 3.575, 20.979], [1.453, 6.926, 16.811], [6.917, 9.828, 11.828], [8.457, 10.57, 22.371], [9.927, 10.576, 20.982], [4.674, 3.57, 20.982], [7.261, 10.715, 18.627], [0.719, 5.412, 19.075], [7.201, 7.073, 20.786], [9.925, 7.073, 20.976], [8.397, 10.69, 14.342], [4.657, 5.119, 17.291], [6.407, 8.865, 19.088], [1.762, 3.217, 15.463], [8.456, 3.572, 22.372], [4.676, 10.57, 20.979], [7.202, 10.567, 20.788], [7.166, 5.325, 22.742], [1.915, 8.821, 22.739], [4.582, 1.781, 17.465], [1.952, 7.069, 20.783], [4.655, 8.982, 16.712], [0.896, 8.792, 19.172], [4.676, 7.07, 20.979], [0.54, 1.826, 21.272], [5.972, 1.813, 19.091], [0.728, 3.55, 17.243], [5.94, 5.211, 19.093], [2.118, 10.455, 18.56], [2.067, 3.588, 18.752], [9.607, 8.821, 22.792], [6.087, 8.809, 15.11], [0.543, 8.822, 21.267], [5.794, 8.82, 21.272], [3.207, 7.07, 22.368], [3.206, 3.572, 22.37], [4.356, 8.82, 22.796], [7.013, 6.958, 18.638], [3.207, 10.569, 22.37], [7.199, 3.571, 20.789], [7.163, 1.821, 22.742], [1.572, 7.081, 14.714], [8.462, 8.896, 15.479], [4.122, 5.249, 15.39], [4.751, 8.347, 13.325], [4.208, 1.376, 12.552], [8.361, 7.486, 17.268], [5.943, 10.684, 17.098], [3.398, 8.622, 18.365], [9.954, 5.599, 16.978], [3.238, 3.418, 17.058], [5.862, 3.488, 17.137], [9.574, 2.251, 12.641], [8.352, 2.282, 14.473]]}, "run_times": ["melt and quench of 2 cells with the learned potential PET-MAD, 64 runs (156 atoms): 2,173 to 4,870 s each on 4 vCPUs (AMD EPYC, Intel Xeon).", "r²SCAN relaxation, 128 runs (156 atoms): 116 to 802 s each on 16 vCPUs (AMD EPYC, Intel Xeon).", "HSE06 single point, 4 runs (156 atoms): 356 to 681 s each on 16 vCPUs (AMD EPYC, Intel Xeon)."]}